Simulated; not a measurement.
{"formula": "LiAg3Cl6", "space_group": "Cmmm", "property": "optical response and colour of a metal", "method": {"name": "r²SCAN", "program": "dft", "known_error": "In our tests on 21 metals, its reflectance near 633 nm missed the measured one by 4 percentage points in the median, but by 19 to 28 in copper, TiN and AuAl₂, and in an earlier test by 38 in VN."}, "notes": ["The spectrum is that of independent particles, without local fields or spin–orbit coupling. The free electrons' damping isn't calculated, but taken as 0.1 eV. The transitions between bands are smeared by 0.1 eV, and their lifetimes, which would smooth peaks and dips, are left out.", "A reflectance is a flat surface's at normal incidence, and the colour is that of its mirror reflection in daylight. They and ε are means over polarisations. The film is free-standing and has that mean ε, and the sunlight is AM1.5G. The sphere is far smaller than the wavelength, and a value for a range is a mean over photon energy. The dip is the lowest clear local minimum from 390 to 750 nm, and its place is only rough.", "r²SCAN puts the filled d bands of Ag too high, so any transitions from them begin too low, in a true metal by some tenths of an eV."], "caution": "Some of these results are doubtful; see the notes after them.", "values": {"unscreened_plasma_energy_of_free_electrons_eV": null, "polarisation_of_plasmon_and_onset": "none, as they are those of the mean ε", "lowest_plasmon_eV": null, "interband_onset_eV": null, "reflectance_percent": {"450 nm": 11, "550 nm": 12, "633 nm": 20, "650 nm": 20}, "permittivity_at_633_nm": {"ε1": 1.1, "ε2": 2.6}, "dip_in_reflectance": {"wavelength_nm": 740, "reflectance_percent": 15}, "interband_ε2": {"0.5 eV": 31, "0.75 eV": 16, "1 eV": 7.2, "1.25 eV": 2.3, "1.5 eV": 0.82, "2 eV": 2.3, "3 eV": 0.81, "5 eV": 1.4}, "colour_CIELAB": {"L*": 44, "a*": 9, "b*": 10, "C*": 14}, "sunlight_absorbed_by_an_opaque_piece_percent": 73, "daylight_through_a_10_nm_film_percent": 83, "width_of_hyperbolic_range_eV": 0.6, "absorption_of_a_small_sphere_in_water_um2_per_um3": {"400 to 700 nm": 16, "700 to 1350 nm": 17}, "mean_interband_ε2_from_800_to_2500_nm": 11}, "structure": {"cell": {"a": 9.329, "b": 13.047, "c": 3.953}, "sites": [["Li", "2a", 0, 0, 0], ["Ag", "2b", 0.5, 0, 0], ["Ag", "4f", 0.25, 0.25, 0.5], ["Cl", "4j", 0, 0.1433, 0.5], ["Cl", "8p", 0.1837, 0.3741, 0]], "relaxed_in": "r²SCAN", "starting_structure": "a calculated one from the Alexandria database"}, "ground_state": {"method": "r²SCAN", "program": "dft", "energy_above_hull_meV_per_atom": 71, "magnetic_order": "none"}, "notes_on_the_results": {"notes": ["In this method it is a semimetal, whose few free carriers depend on how the Fermi level is smeared. Their plasma energy comes out about 0.8 eV (1.0 along a, 0.6 along b and 0.6 along c), which is too rough to count as a value, and the plasmon gets none either.", "Up to 8 eV, the mean ε₂ of the transitions between bands has 5 peaks, of which the lowest in energy and the most prominent are 36 at 0.6 eV, 2.9 at 1.9 eV, 2.2 at 2.6 eV and 3.1 at 7.6 eV. It is already over 1 at 0.3 eV, the lowest energy that is looked at, so no onset is given. But it falls under 1 higher up. Counting only energies below 5 eV, it stays there longest from 2.88 eV, and that stretch ends at 4.64 eV.", "At 633 nm, by axis, ε is 0.60 + 4.4i along a, −0.26 + 2.7i along b and 3.1 + 0.67i along c. Depending on the polarisation, it reflects 26% along a, 25% along b and 8% along c, a contrast of 18 points.", "Between 0.5 and 5 eV, a small sphere of it in water absorbs with its most prominent peak at 1.47 eV, where its cross-section for each volume is 46 μm² per μm³ and ε is −3.3 + 1.2i for the polarisation that absorbs most. The sphere's plasmon needs ε₁ near −3.5 and a small ε₂.", "From 0.98 eV to 1.58 eV the crystal is hyperbolic: ε₁ is negative for one polarisation and positive for another, and in both larger in size than ε₂. The loss matters least at 1.44 eV, where ε is 0.93 + 0.96i along a, −4.0 + 1.3i along b and 2.6 + 0.13i along c. Its lower end is set by the positive ε₁, and just beyond it ε is 0.56 + 0.58i along c. Its upper end is set by the negative ε₁, and just beyond it ε is −0.98 + 1.1i along b.", "The remaining notes are on the crystal's structure and ground state.", "By the formula's charges, there are holes on its Ag or its anions, which r²SCAN may spread too far. So the real crystal may have moments or a gap, as most other salts with such holes do in our calculations."]}, "run_times": {"this_property": ["r²SCAN single point with independent-particle optics (10 atoms, 288 k-points, 144-point k-mesh for the optics, 120 bands, k·p interpolation between the k-points): 43 s on 4 vCPUs (AMD EPYC)."]}}